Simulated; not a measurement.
{"formula": "BaAuSe3", "space_group": "P2_1/m", "property": "plasma frequency and Fermi velocity", "method": {"name": "r²SCAN+rVV10", "program": "The DFT code and BoltzTraP2 26.3.1", "known_error": "In our tests on 28 metals, its plasma frequencies missed the measured ones by 13% in the median and were mostly too high, most of all in the magnets Fe and FeSn, at 1.7 and 2.6 times the measured."}, "notes": ["BoltzTraP2 interpolated the bands from 515 irreducible k-points. The sums over the Fermi surface are at 300 K, without spin–orbit coupling. The plasma frequency is Drude's, unscreened. All electrons are taken to have one mean free path λ, which isn't calculated. Correlations that make electrons heavier are left out."], "caution": "Some of these results are doubtful; see the notes after them.", "structure": {"cell": {"a": 5.416, "b": 5.429, "c": 10.54, "beta": 100.2}, "sites": [["Ba", "2e", -0.0036, 0.25, 0.2763], ["Au", "2e", 0.5805, 0.25, 0.887], ["Se", "2e", 0.1975, 0.25, 0.5974], ["Se", "2e", 0.4289, 0.25, 0.0935], ["Se", "2e", 0.644, 0.25, 0.6604]], "relaxed_in": "r²SCAN+rVV10", "starting_structure": "a calculated one from the Alexandria database"}, "values": {"plasma_frequency_eV": 3.06, "rms_fermi_velocity_1e5_m_per_s": 10.3, "resistivity_times_mean_free_path_1e-16_ohm_m2": 54.3, "lowest_plasma_frequency_eV": 0.2, "highest_plasma_frequency_eV": 5.29, "resistivity_times_mean_free_path_along_best_axis_1e-16_ohm_m2": 18.2, "resistivity_times_mean_free_path_along_worst_axis_1e-16_ohm_m2": null}, "ground_state": {"method": "r²SCAN+rVV10", "program": "dft", "energy_above_hull_meV_per_atom": 112, "magnetic_order": "none"}, "notes_on_the_results": {"notes": ["The plasma frequency is 5.29 eV along b, 0.29 at 4° from c and 0.20 at 4° from the normal to the bc plane, with a root mean square of 3.06. On their own k-mesh, these sums have 0.10 states per eV and atom at the Fermi level.", "The resistivity times λ is 18.2 × 10⁻¹⁶ Ω m² along b, 5700 at 4° from c and 12000 at 4° from the normal to the bc plane, with a harmonic mean of 54.3. A product of over 999 isn't given as a value, since it is only rough, and the k-mesh's noise can make it far too low.", "A plasma frequency under 0.2 eV may be mostly the k-mesh's noise.", "Its free electrons move almost only along one direction. Such a metal often opens a gap by a Peierls distortion, which needs a larger cell or less symmetry than the relaxation allows."]}, "run_times": {"this_property": ["r²SCAN+rVV10 single point with band energies, 5 runs (10 atoms, 144 k-points): from 14 s (bands at 76 k-points) to 25 s (bands at 515 k-points) on 16 vCPUs (AMD EPYC), summing to 94 s.", "BoltzTraP2, band interpolation and Boltzmann transport, 3 runs (10 atoms, 2 bands): from 2 s (76 irreducible k-points) to 3 s (515 irreducible k-points) on 4 vCPUs (AMD EPYC), summing to 8 s.", "Together these used 26 vCPU-minutes."]}}